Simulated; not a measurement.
{"formula": "Cs2AgSbCl6", "space_group": "Fm-3m", "property": "electronic permittivity and Born charges", "method": {"name": "HSE06 perturbation theory, with the ions held, on the structure from r²SCAN+rVV10", "program": "dft", "known_error": "In our tests of HSE06 on 19 crystals without moments, the electronic permittivity was typically 2% from the measured one, and at worst 35% too low."}, "notes": ["The indices and the reflectance, at normal incidence, hold well below the gap and above the vibrations, and the polarisability is by Clausius and Mossotti's relation.", "Tensors have x along a and y in the plane of a and b, and a Born tensor is that of the atom at its site's listed position, with a row for each direction of the field.", "The structure's stability wasn't tested in HSE06.", "The values leave out spin–orbit coupling.", "The remaining notes are on the crystal's structure and ground state.", "r²SCAN+rVV10 puts Cu's and Ag's filled d levels too high, so such a compound's gap is typically 1 to 2 eV too narrow, and can close."], "values": {"electronic_permittivity": 3.94, "refractive_index": 1.99, "principal_refractive_indices": [1.986, 1.986, 1.986], "birefringence": 0.0, "reflectance_below_the_gap": 0.109, "electronic_polarisability_Å3_per_formula_unit": 35.4, "electronic_permittivity_tensor": [[3.94, 0, 0], [0, 3.94, 0], [0, 0, 3.94]], "born_charges_e": [{"site": "Cs", "mean": 1.33}, {"site": "Ag", "mean": 1.72}, {"site": "Sb", "mean": 4.89}, {"site": "Cl", "mean": -1.55, "tensor": [[-3.18, 0, 0], [0, -0.73, 0], [0, 0, -0.73]]}]}, "structure": {"cell": {"a": 10.616}, "sites": [["Cs", "8c", 0.25, 0.25, 0.25], ["Ag", "4a", 0, 0, 0], ["Sb", "4b", 0.5, 0.5, 0.5], ["Cl", "24e", 0.2512, 0, 0]], "relaxed_in": "r²SCAN+rVV10", "starting_structure": "a measured one from the Crystallography Open Database"}, "ground_state": {"method": "r²SCAN+rVV10", "program": "dft", "energy_above_hull_meV_per_atom": 0, "magnetic_order": "none"}, "run_times": {"this_property": ["HSE06 single point (10 atoms, 16 k-points): 8 s on 16 vCPUs (AMD EPYC).", "HSE06 DFPT permittivity and Born charges with their ground state (10 atoms, 16 k-points, 32-point k-mesh for the field's response in a reduced basis, 384-point k-mesh for the sum of the electric susceptibility, 2×2×2 k-mesh for the exact exchange in that response): 11 min on 16 vCPUs (AMD EPYC).", "Together these used 3.0 vCPU-hours."]}}